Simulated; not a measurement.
{"formula": "K2Be2F7", "space_group": "C2/m", "property": "orbital make-up of the electronic states", "method": {"name": "r²SCAN, with Löwdin's projections of the states", "program": "our DFT code", "known_error": "In our tests on 61 crystals, our DFT code and VASP agreed within 0.05 eV on a centre and 1 point on a share nine times in ten, but another choice of orbitals often changes a share by 10 to 60% of itself, and typically moves a centre by 0.1 eV, or by 0.3 for an early metal's d and 0.7 for a metal's p."}, "notes": ["Our DFT code projects the states on free atoms' orbitals, made orthogonal by Löwdin's method, and our own script averages over energy, so counts and shares are approximate.", "A shell's centre is the mean energy of the middle 80% of its filled states, over all its element's atoms, and its marks are the means around their 10% and 90% points. Its count includes its share of the bonds, so a formally empty shell has one too.", "What a shell has below the lowest energy that is counted, as in the 2s bands of N, O and F, is left out, so its count can be short.", "Energies are from the Fermi level, and states are counted down to −12 eV, or −17 for K 3p. A shell may have gaps between its marks, so its centre is a mean and needn't be a level. Weight in a distant band can pull a mark far out, and the centre too.", "Densities of states are of both spins, and are converged to about 5%, except beside narrow peaks and in dips. Those at the Fermi level are averaged over about 0.1 eV, so beside a steep edge they take in its tail.", "The empty d shell of K isn't projected on, though those of Ca, Sr and Ba are. So the other atoms' figures take in part of that weight, and can read up to about a fifth higher than they would beside one of those three.", "The rest of the states lies in shells that aren't named, such as most elements' outer s, or in no orbital, as between the atoms. Most metals' empty p shells aren't projected on, so their neighbours' counts and shares take in part of that weight.", "The remaining notes are on the crystal's structure and ground state.", "r²SCAN can give a metal moments that are too large, or that the real one lacks, and can choose the wrong order."], "caution": "The crystal's structure or ground state is in some doubt; see the notes after the results.", "structure": {"cell": {"a": 7.323, "b": 8.182, "c": 5.015, "beta": 94.93}, "sites": [["K", "4g", 0, 0.2507, 0], ["Be", "4i", 0.218, 0, 0.5294], ["F", "2c", 0, 0, 0.5], ["F", "4i", 0.2771, 0, 0.8235], ["F", "8j", 0.2143, 0.3565, 0.6362]], "relaxed_in": "r²SCAN", "starting_structure": "a calculated one from the Alexandria database"}, "values": {"filled_shells": {"K 3p": {"electrons_per_atom": 6.0, "centre_eV": -9.86, "lower_mark_eV": -10.0, "upper_mark_eV": -9.8}, "F 2p": {"electrons_per_atom": 5.6, "centre_eV": -2.21, "lower_mark_eV": -4.1, "upper_mark_eV": -1.0}}, "states_at_the_fermi_level_per_eV_per_atom": 0.13, "mean_states_per_eV_per_atom_in_ranges_from_the_fermi_level": {"−1.5 to 0 eV": 0.73, "−0.3 to 0 eV": 0.1, "0 to 0.3 eV": 0.13, "0 to 1.5 eV": 0.061}, "shares_at_the_fermi_level_percent": {"F 2p": 99, "the rest": 1}, "states_at_the_fermi_level_per_eV_per_atom_of_its_element": {"F 2p": 0.2}}, "ground_state": {"method": "r²SCAN", "program": "our DFT code", "energy_above_hull_meV_per_atom": 69, "magnetic_order": "ferromagnetic", "kind_of_order_is_decided_in_this_method": false}, "notes_on_the_results": {"notes": ["Within 1.5 eV of the Fermi level the density of states, per eV and atom and averaged over about 0.1 eV, is highest (1.78) at −1.15 eV. It stays above half of that from −2.43 to −0.83 eV, which reaches beyond those 1.5 eV. Within 1.5 eV of the Fermi level it is lowest (0.000) at the upper end of that range.", "The remaining notes are on the crystal's structure and ground state.", "The magnetic order is undecided, since the lowest states are too close to rank with confidence.", "The crystal's carriers and moments are those of holes in its anions' p bands. A functional without exact exchange spreads such holes too far, and so can a hybrid on the same symmetric structure. A real crystal would probably trap them, on single anions or in bonds between two, and not be a magnetic metal."]}, "run_times": {"this_property": ["Our DFT code, r²SCAN single point with density of states (11 atoms, 7×7×7 k-mesh, 1,872-point k-mesh for the density of states, spin-polarised): 88 s on 16 vCPUs (Intel Xeon)."]}}